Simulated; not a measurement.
{"material": "amorphous Zn₇₄Al₁₈Sn₈ oxide", "nominal_atomic_percent": {"Al": 8.29, "O": 53.92, "Sn": 3.69, "Zn": 34.1}, "how_its_cells_were_made": "The learned potential PET-MAD-S 1.6 cooled 6 melts of about 100 atoms (starting temperature 3000 to 3500 K) at 65 to 200 K/ps, with its pressure corrected to DFT's, to 45% of their starting temperature, and then to 300 K in a few ps. VASP, in r²SCAN+rVV10 without spin, then relaxed each glass's atoms and volume at 0 K. Springs kept the hot anions from pairing. So fast a quench leaves more disorder than a real glass has, and the composition may really crystallise or unmix.", "cell": "Number 4 of 6. One cell's values scatter about the glass's.", "atoms_in_the_cell": {"Al": 8, "O": 54, "Sn": 4, "Zn": 34}, "structure": {"method": "A learned potential's quench, last relaxed in r²SCAN+rVV10 by our DFT code.", "cubic_cell_side_angstrom": 10.679, "positions_angstrom": {"Al": [[9.07, 8.29, 7.39], [1.75, 4.01, 2.17], [0.17, 4.25, 10.07], [8.03, 3.38, 2.7], [4.9, 3.87, 10.19], [0.51, 6.42, 6.07], [8.83, 1.71, 0.23], [4.78, 7.71, 3.23]], "O": [[0.94, 8.47, 1.63], [1.79, 1.16, 9.39], [0.66, 4.09, 8.38], [1.61, 0.62, 1.94], [3.0, 2.94, 2.92], [2.82, 6.54, 9.83], [0.83, 2.16, 5.55], [2.15, 5.76, 6.52], [6.57, 0.89, 7.0], [6.38, 4.04, 2.52], [3.91, 10.0, 0.64], [8.32, 3.39, 4.43], [8.84, 9.42, 8.77], [9.1, 1.78, 6.92], [4.92, 7.07, 1.58], [4.87, 6.52, 4.52], [7.55, 1.5, 9.71], [5.52, 9.15, 5.81], [10.62, 7.47, 7.36], [7.69, 7.11, 0.83], [10.46, 4.85, 5.81], [5.1, 2.27, 0.24], [0.78, 10.46, 7.16], [7.69, 7.22, 7.29], [5.01, 5.89, 7.35], [10.59, 5.96, 10.4], [6.03, 9.0, 3.18], [5.77, 3.57, 5.43], [10.13, 0.55, 0.21], [3.38, 8.3, 7.32], [8.09, 1.83, 1.83], [5.74, 8.4, 9.31], [0.49, 3.16, 3.05], [6.42, 4.77, 9.9], [2.0, 5.71, 2.36], [3.15, 2.66, 6.72], [2.93, 0.47, 4.74], [7.79, 3.98, 7.43], [9.37, 3.31, 10.33], [1.35, 9.05, 9.49], [6.83, 10.06, 0.66], [3.26, 8.54, 3.43], [7.56, 0.8, 4.43], [5.32, 0.97, 2.89], [3.84, 3.89, 8.86], [9.06, 4.73, 2.32], [0.02, 0.06, 3.99], [4.4, 0.37, 8.74], [0.37, 7.4, 4.63], [7.55, 6.59, 4.23], [8.92, 9.36, 5.98], [1.41, 3.62, 0.48], [4.33, 4.51, 1.03], [8.76, 9.38, 2.69]], "Sn": [[4.81, 2.75, 2.18], [7.14, 0.04, 2.6], [7.35, 2.39, 5.87], [1.49, 1.49, 3.75]], "Zn": [[5.26, 8.7, 0.54], [4.92, 9.66, 7.57], [3.76, 6.86, 6.04], [7.71, 7.73, 2.74], [1.53, 8.68, 7.56], [7.6, 8.62, 10.09], [4.56, 3.99, 6.87], [10.01, 4.39, 4.05], [8.1, 0.49, 8.15], [4.48, 10.21, 4.29], [2.19, 0.92, 6.48], [1.57, 7.4, 3.17], [5.7, 0.58, 10.21], [9.77, 3.64, 7.22], [1.61, 3.78, 6.26], [7.16, 10.13, 5.72], [0.16, 10.58, 9.09], [6.85, 5.65, 7.94], [3.26, 6.12, 0.97], [6.6, 7.47, 5.67], [1.25, 1.69, 0.42], [1.05, 7.52, 10.54], [2.6, 9.62, 1.93], [10.48, 10.11, 1.88], [9.94, 8.95, 4.35], [6.35, 5.08, 4.37], [6.27, 5.66, 1.07], [3.27, 2.04, 8.58], [7.68, 3.39, 9.25], [2.89, 10.18, 9.74], [9.23, 5.99, 0.97], [2.33, 5.19, 8.51], [10.17, 0.57, 5.83], [4.33, 7.2, 8.75]]}}, "density": {"method": "The volume that VASP's r²SCAN+rVV10 gave after the learned potential's quench.", "known_error": "It was 4% from the measured density (root mean square) in 45 oxide glasses and dense films.", "g_per_cm3": 5.15}, "thermal_conductivity": {"method": "Calculated by the harmonic theory of Allen and Feldman, in r²SCAN+rVV10 without spin, by our plane-wave PAW DFT code. That relaxed the cell's atoms again at its volume, to 0.003 eV/Å, and found its force constants by perturbation theory, at 500 eV and Γ. They were interpolated to 4×4×4 wavevectors, with the long-ranged forces of the Born charges. A mode's diffusivity sums its couplings to the others by the heat flux, and we gave that sum's delta function a Gaussian's standard deviation of 1 meV, which is four spacings of the lower half of the modes. The modes have Bose–Einstein statistics, and the structure is frozen at every temperature. Anharmonicity, the long free paths of sound waves, any electrons' heat and a film's interfaces are left out.", "known_error": "It usually reads low, and it failed its check on films. For about 55 bulk oxide glasses at room temperature, it gave a median 0.8 of the measured value, and 0.65 to 1.1 for eight in ten. About a quarter of those were measured as diffusivities, which we multiplied by our own heat capacities. For 19 oxide and nitride films the median was 0.8 too, but that range was 0.5 to 1.6, and it predicted the changes between one laboratory's films no better than assuming none. In–Zn and In–Ga–Zn oxides read 0.45 to 0.75, and no oxide of Hf or Zr could be checked. Other temperatures are nearly unchecked, and the cold values can be much lower still, as Si₃N₄'s was at 100 K.", "at_300_k_w_per_m_k": 0.71, "along_x_y_and_z_at_300_k_w_per_m_k": [0.681, 0.758, 0.691], "by_temperature_w_per_m_k": {"100 K": 0.417, "150 K": 0.537, "200 K": 0.617, "250 K": 0.672, "300 K": 0.71, "400 K": 0.756, "500 K": 0.781, "600 K": 0.796}}, "dielectric_response": {"method": "Perturbation theory in r²SCAN+rVV10 by our DFT code, on a shifted 2×2×2 mesh, with the ions' part from the harmonic modes at Γ. One soft mode can dominate that part in a cell.", "known_error": "These weren't themselves checked against measurements. In 356 oxide cells both constants were a median 2% above those of a method in VASP, whose static constant erred by about 25% against measured oxides. That one was 1.6 to 1.8 times too high for five of nine films with much La or Zr, and only 0.4 to 0.6 of the four highest measured constants, those of Nb₂O₅, SrTa₂O₆, LaLuO₃ and a bismuth borate.", "electronic_dielectric_constant": 3.86, "static_dielectric_constant": 11.4, "mean_born_charges_e": {"Al": 2.65, "O": -1.99, "Sn": 3.9, "Zn": 2.08}}, "notes_on_the_results": {"remarks": ["2 of the 6 melts showed Bragg peaks at first, and ended amorphous only when cooled again, faster."]}, "run_times": ["r²SCAN+rVV10 relaxation, perturbation theory with a field and Allen–Feldman sums in our DFT code (100 atoms): 717 s on 16 vCPUs (AMD EPYC)."]}